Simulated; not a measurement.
{"formula": "CdAs2O6", "space_group": "P-31m", "property": "band gap", "method": {"name": "HSE06, without phonons or spin–orbit coupling, but for the values that name the coupling", "program": "dft"}, "notes": ["HSE06's band edges were sought on its k-mesh, at points where the ground state's bands lie at or near their edges, and where its own levels pointed to a narrower gap. So a place that symmetry doesn't fix is usually taken from those bands, and is only rough.", "Coordinates of k are in the reciprocal axes of the conventional cell."], "structure": {"cell": {"a": 4.845, "c": 4.903}, "sites": [["Cd", "1a", 0, 0, 0], ["As", "2d", "1/3", "2/3", 0.5], ["O", "6k", 0.3757, 0, 0.2915]], "relaxed_in": "r²SCAN", "starting_structure": "a measured one from the Crystallography Open Database"}, "values": {"band_gap_eV": 4.2, "gap_type": "indirect", "valence_top_at": "near k = (0.33, 0.33, 0.11)", "conduction_bottom_at": "Γ", "least_direct_gap_eV": 4.64, "least_direct_gap_at": "near k = (0.02, 0.02, 0)", "band_gap_with_spin_orbit_eV": 4.19}, "ground_state": {"method": "r²SCAN", "program": "dft", "energy_above_hull_meV_per_atom": 0, "band_gap_eV": 3.07, "magnetic_order": "none"}, "notes_on_the_results": {"notes": ["The gap with spin–orbit coupling is HSE06's, less the 0.01 eV that the coupling takes from the gap in r²SCAN on this structure."], "on_the_method": {"known_error": "In our tests on crystals other than halides to which it gave 4 to 6 eV, HSE06 missed 14 measured band gaps by 0.4 eV on average, nearly always too narrow, and 28 edges of absorption by as much, either way."}}, "run_times": {"this_property": ["HSE06 single point with band energies (9 atoms, 4×4×4 k-mesh, bands at 4 k-points): 8 s on 16 vCPUs (AMD EPYC).", "r²SCAN+SOC single point with band energies (9 atoms, 5×5×5 k-mesh, with a search for the band edges over many further k-points): 10 s on 16 vCPUs (AMD EPYC).", "Together these used 4.8 vCPU-minutes.", "Of these, the runs added for a study of the band edges with spin–orbit coupling (methods run: r²SCAN+SOC) used 2.7 vCPU-minutes.", "A calculation may also rest on runs that weren't added for it."]}}